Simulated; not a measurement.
{"formula": "TmNiGe", "space_group": "Pnma", "property": "surface energy and work function", "of": {"face": "(0 0 1)", "termination": "Tm, with NiGe at 0.88 Å beneath it as cut"}, "method": {"name": "r²SCAN on a slab", "program": "our DFT code", "known_error": "In our r²SCAN tests, work functions were 0.2 eV too low on average and up to 0.7 (37 faces of 16 crystals), and five elements' mean surface energies within 21% of measurement; compounds' are untested."}, "notes": ["The slab has no spin, so any moment that Ni would take up at the face is left out.", "The surface stress is rough: in our test on one face of a metal, it went from 0.8 to 1.9 N/m with the mesh and the thickness.", "The cut breaks 21.3 Tm–Ge (2.90 to 3.03 Å), 21.3 Tm–Ni (2.86 to 3.00 Å), 7.1 Ni–Ge (2.48 Å) and 7.1 Tm–Tm (3.44 Å) bonds per nm², for the two new faces together.", "The slab is bare and stoichiometric. A learned potential (PET-OMat) chose its cut and starting positions, from which r²SCAN relaxed it. A reconstruction may have been missed, and no other thickness was tried.", "The remaining notes are on the crystal's structure and ground state.", "Tm is calculated as trivalent, with its 4f electrons held in the core, so their moment and levels are left out. Its PAW file is pslibrary's, regenerated with an added f projector that was set by agreement with VASP."], "caution": "The crystal's structure or ground state is in some doubt; see the notes after the results.", "values": {"surface_energy_J_per_m2": 1.95, "work_function_eV": 3.04, "tensile_surface_stress_averaged_over_directions_N_per_m": 1.5, "outer_atoms_move_out_from_slab_middle_A": {"Tm": -0.24}}, "structure": {"cell": {"a": 6.778, "b": 4.164, "c": 7.177}, "sites": [["Tm", "4c", 0.0075, 0.25, 0.2076], ["Ni", "4c", 0.3085, 0.25, 0.9193], ["Ge", "4c", 0.1991, 0.25, 0.5896]], "relaxed_in": "r²SCAN", "starting_structure": "a calculated one from the Materials Project", "slab": {"atoms": 24, "thickness_A": 14.4, "surface_cell": {"a": 4.16, "b": 6.78, "gamma": 90.0}}}, "ground_state": {"method": "r²SCAN", "program": "our DFT code", "energy_above_hull_meV_per_atom": 0, "magnetic_order_without_4f_moments": "none"}, "notes_on_the_results": {"notes": ["The remaining notes are on the crystal's structure and ground state.", "Learned potentials relaxed some other structures of this formula and put them higher, and DFT didn't calculate them, so one may still be lower."]}, "run_times": {"this_property": ["The learned potential PET-OMat, first guess at the structure, which DFT may not use (12 atoms): 9 s on 4 vCPUs (AMD EPYC).", "The learned potential PET-OMat, screening and relaxations of candidate slabs, 3 runs (at most 112 atoms): from 44 s (1 face) to 2.5 min (14 faces) on 16 vCPUs, summing to 4.1 min.", "Our DFT code, r²SCAN relaxation in a fixed cell (36 atoms, 36 k-points, cell with vacuum, 5 steps): 5 s on one H100 GPU.", "Our DFT code, r²SCAN relaxation in a fixed cell, 2 runs (24 atoms, 54 k-points, cell with vacuum, 5 steps): 56 to 66 s each on 16 vCPUs (Intel Xeon).", "Our DFT code, r²SCAN single point, 2 runs: 1.8 min (12 atoms, 1,092 k-points) and 3.4 min (36 atoms, 78 k-points, cell with vacuum) on 4 vCPUs (AMD EPYC).", "Our DFT code, r²SCAN single point, 4 runs: from 26 s (12 atoms, 1,040 k-points) to 68 s (24 atoms, 104 k-points, cell with vacuum) on 16 vCPUs (Intel Xeon), summing to 2.8 min.", "Together these used 2.7 vCPU-hours and 5 s of an H100.", "These runs were for 3 cuts of its faces together."]}}